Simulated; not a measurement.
{"formula": "Cs2Cr2UO9(NO3)2", "space_group": "P-1", "property": "orbital make-up of the electronic states", "method": {"name": "r²SCAN, with Löwdin's projections of the states", "program": "our DFT code", "known_error": "In our tests on 61 crystals, our DFT code and VASP agreed within 0.05 eV on a centre and 1 point on a share nine times in ten, but another choice of orbitals often changes a share by 10 to 60% of itself, and typically moves a centre by 0.1 eV, or by 0.3 for an early metal's d and 0.7 for a metal's p."}, "notes": ["Our DFT code projects the states on free atoms' orbitals, made orthogonal by Löwdin's method, and our own script averages over energy, so counts and shares are approximate.", "A shell's centre is the mean energy of the middle 80% of its filled states, over all its element's atoms, and its marks are the means around their 10% and 90% points. Its count includes its share of the bonds, so a formally empty shell has one too.", "What a shell has below the lowest energy that is counted, as in the 2s bands of N, O and F, is left out, so its count can be short.", "Energies are from the valence-band top, and states are counted down to −12 eV, or −17 for Cs 5p. A shell may have gaps between its marks, so its centre is a mean and needn't be a level. Weight in a distant band can pull a mark far out, and the centre too.", "In reality the 5f states of U are much changed by spin–orbit coupling and by correlation, which are left out, so their figures are only a rough guide.", "The shares of the highest filled and the lowest empty state are means over any states that are degenerate with them. Those within 0.3 eV can differ, since a flatter band nearby can outweigh that state.", "The rest of the states lies in shells that aren't named, such as most elements' outer s, or in no orbital, as between the atoms. Most metals' empty p shells aren't projected on, so their neighbours' counts and shares take in part of that weight.", "The empty d shell of Cs isn't projected on, so the other atoms' shares take in part of that weight.", "The d shell of U is wide enough to take in part of the neighbours' states, so its weight in the filled states can be too high.", "These states are calculated without spin–orbit coupling, which would split Cs 5p.", "The remaining notes are on the crystal's structure and ground state.", "Where empty 5f levels set the gap, that in r²SCAN can be far narrower than a hybrid functional's, and we haven't tested it against measurement.", "With spin–orbit coupling a gap in r²SCAN is usually too narrow, so it needn't be nearer the real one than the gap without."], "caution": "The crystal's structure or ground state is in some doubt; see the notes after the results.", "structure": {"cell": {"a": 8.227, "b": 8.381, "c": 11.883, "alpha": 71.27, "beta": 88.65, "gamma": 79.13}, "sites": [["Cs", "2i", 0.1891, 0.3584, 0.3947], ["Cs", "2i", 0.2285, 0.0952, 0.0663], ["Cr", "2i", 0.3188, 0.8098, 0.4518], ["Cr", "2i", 0.4906, 0.6757, 0.2564], ["U", "2i", 0.2793, 0.7685, 0.7726], ["N", "2i", 0.1429, 0.1407, 0.7271], ["N", "2i", 0.1854, 0.5626, 0.0104], ["O", "2i", 0.0835, 0.7529, 0.7221], ["O", "2i", 0.0929, 0.2924, 0.7084], ["O", "2i", 0.1248, 0.027, 0.8256], ["O", "2i", 0.1309, 0.4779, 0.1013], ["O", "2i", 0.1532, 0.7259, 0.9738], ["O", "2i", 0.1728, 0.7045, 0.4732], ["O", "2i", 0.2198, 0.0816, 0.6506], ["O", "2i", 0.2605, 0.9933, 0.3545], ["O", "2i", 0.2758, 0.4945, 0.9437], ["O", "2i", 0.3029, 0.6935, 0.2174], ["O", "2i", 0.3764, 0.8315, 0.5773], ["O", "2i", 0.4046, 0.5146, 0.7358], ["O", "2i", 0.4344, 0.1738, 0.8358], ["O", "2i", 0.4711, 0.7867, 0.8284], ["O", "2i", 0.4917, 0.6958, 0.4]], "relaxed_in": "r²SCAN", "starting_structure": "a measured one from the Crystallography Open Database"}, "values": {"filled_shells": {"Cs 5p": {"electrons_per_atom": 6.0, "centre_eV": -5.34, "lower_mark_eV": -5.5, "upper_mark_eV": -4.6}, "Cr 3d": {"electrons_per_atom": 3.9, "centre_eV": -3.51, "lower_mark_eV": -4.4, "upper_mark_eV": -2.5}, "U 6d": {"electrons_per_atom": 1.7, "centre_eV": -3.08, "lower_mark_eV": -6.5, "upper_mark_eV": -1.6}, "U 5f": {"electrons_per_atom": 2.6, "centre_eV": -1.41, "lower_mark_eV": -3.3, "upper_mark_eV": -0.3}, "N 2p": {"electrons_per_atom": 1.8, "centre_eV": -7.45, "lower_mark_eV": -7.8, "upper_mark_eV": -6.8}, "O 2p": {"electrons_per_atom": 4.5, "centre_eV": -2.16, "lower_mark_eV": -6.1, "upper_mark_eV": -0.4}}, "shares_within_0.3_eV_of_the_valence_band_top_percent": {"O 2p": 91, "U 5f": 6, "the rest": 2}, "shares_within_0.3_eV_of_the_conduction_band_bottom_percent": {"U 5f": 73, "Cr 3d": 15, "O 2p": 10, "the rest": 1}, "shares_of_the_highest_filled_state_percent": {"O 2p": 95, "U 5f": 3, "the rest": 2}, "shares_of_the_lowest_empty_state_percent": {"U 5f": 51, "Cr 3d": 31, "O 2p": 16, "the rest": 2}}, "ground_state": {"method": "r²SCAN", "program": "our DFT code", "energy_above_hull_meV_per_atom": 0, "magnetic_order": "none"}, "notes_on_the_results": {"notes": ["The highest energy at which Cs 5p holds most of the states is −5.12 eV, and the next band begins 0.55 eV above that.", "The remaining notes are on the crystal's structure and ground state.", "The ground state's band edges weren't searched for again with spin–orbit coupling, so its gap with that may be too wide."]}, "run_times": {"this_property": ["Our DFT code, r²SCAN single point with density of states (44 atoms, 36 k-points, 245-point k-mesh for the density of states): 3.7 min on 16 vCPUs (AMD EPYC)."]}}